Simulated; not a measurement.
{"formula": "CuInCr4Se8", "space_group": "F-43m", "property": "magnetocrystalline anisotropy and orbital moments", "method": {"name": "r²SCAN with spin–orbit coupling, by second variation with a local stand-in for r²SCAN's exchange–correlation kernel in the spins' response", "program": "dft", "known_error": "We haven't tested its orbital moments against measurements."}, "notes": ["The crystal and its order are cubic, so to second order in the coupling no direction is favoured. The fourth-order constant that is left isn't calculated.", "Orbital moments are means over a site's atoms, within atomic spheres, in second variation, and positive where parallel to the atom's spin.", "The finest k-mesh has 64 points, with 166 empty bands and a smearing of 0.05 eV.", "An element's sites are numbered as they come in the structure.", "The remaining notes are on the crystal's structure and ground state.", "r²SCAN can choose the wrong magnetic order, or give one to a crystal that really has none."], "caution": "The crystal's structure or ground state is in some doubt; see the notes after the results.", "structure": {"cell": {"a": 10.636}, "sites": [["Cu", "4a", 0, 0, 0], ["In", "4c", 0.25, 0.25, 0.25], ["Cr", "16e", 0.6294, 0.6294, 0.6294], ["Se", "16e", 0.3892, 0.3892, 0.3892], ["Se", "16e", 0.8667, 0.8667, 0.8667]], "relaxed_in": "r²SCAN", "starting_structure": "a calculated one from the Materials Project"}, "values": {"anisotropy_constant_MJ_per_m3": null, "spin_magnetisation_T": 0.46, "orbital_moments_μB": {"spins along a": {"Cu": 0.006, "Cr": -0.005, "Se1": 0.002, "Se2": 0.004}}}, "ground_state": {"method": "r²SCAN", "program": "dft", "energy_above_hull_meV_per_atom": 0, "magnetic_order": "ferromagnetic"}, "notes_on_the_results": {"notes": ["Spin–orbit coupling is added to the collinear state by second variation. In r²SCAN the spin moments within atomic spheres are Cu −0.09, Cr 2.94, Se1 −0.07, Se2 −0.11 μB. Without spin–orbit coupling, and on a rough k-mesh, the gap is about 0.1 eV.", "The remaining notes are on the crystal's structure and ground state.", "The gap depends on the magnetic order: on the k-points of the final runs in r²SCAN, an order with opposed spins at +7.5 meV per Cr has a gap about 0.6 eV wider than the given order's.", "Calculated moments can open a gap as narrow as this crystal's in one that is really a metal, as r²SCAN's do in TaSe₂, though a real gap may also be wider."]}, "run_times": {"this_property": ["r²SCAN single point with force-theorem magnetic anisotropy (14 atoms, 4×4×4 k-mesh, spin-polarised): 99 s on 4 vCPUs (AMD EPYC)."]}}